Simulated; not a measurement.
{"formula": "DyMn2Ge2", "space_group": "I4/mmm", "property": "plasma frequency and Fermi velocity", "method": {"name": "r²SCAN", "program": "Our DFT code and BoltzTraP2 26.3.1", "known_error": "In our tests on 28 metals, its plasma frequencies missed the measured ones by 13% in the median and were mostly too high, most of all in the magnets Fe and FeSn, at 1.7 and 2.6 times the measured."}, "notes": ["BoltzTraP2 interpolated the bands from 162 irreducible k-points. The sums over the Fermi surface are at 300 K, without spin–orbit coupling. The plasma frequency is Drude's, unscreened. All electrons are taken to have one mean free path λ, which isn't calculated. Correlations that make electrons heavier are left out.", "These are the figures of the magnetic order that is given, and can change much with that order.", "The remaining notes are on the crystal's structure and ground state.", "Dy is calculated as trivalent, with its 4f electrons held in the core, so their moment and levels are left out. Its PAW file is pslibrary's, regenerated with an added f projector that was set by agreement with VASP.", "r²SCAN can give a metal moments that are too large, or that the real one lacks, and can choose the wrong order.", "r²SCAN's large moments on Mn made several metals' volumes over 5% too large in our tests."], "caution": "The crystal's structure or ground state is in some doubt; see the notes after the results.", "structure": {"cell": {"a": 4.068, "c": 10.863}, "sites": [["Dy", "2a", 0, 0, 0], ["Mn", "4d", 0, 0.5, 0.25], ["Ge", "4e", 0, 0, 0.3846]], "relaxed_in": "r²SCAN", "starting_structure": "a calculated one from the Materials Project"}, "values": {"plasma_frequency_eV": 1.71, "rms_fermi_velocity_1e5_m_per_s": 1.9, "resistivity_times_mean_free_path_1e-16_ohm_m2": 37.0, "lowest_plasma_frequency_eV": 1.55, "highest_plasma_frequency_eV": 1.99, "resistivity_times_mean_free_path_along_best_axis_1e-16_ohm_m2": 35.3, "resistivity_times_mean_free_path_along_worst_axis_1e-16_ohm_m2": 37.8}, "ground_state": {"method": "r²SCAN", "program": "our DFT code", "energy_above_hull_meV_per_atom": 0, "magnetic_order_without_4f_moments": "antiferromagnetic"}, "notes_on_the_results": {"notes": ["The plasma frequency is 1.55 eV in the ab plane and 1.99 along c, with a root mean square of 1.71. On their own k-mesh, these sums have 0.55 states per eV and atom at the Fermi level.", "The resistivity times λ is 37.8 × 10⁻¹⁶ Ω m² in the ab plane and 35.3 along c, with a harmonic mean of 37.0.", "The remaining notes are on the crystal's structure and ground state.", "In its magnetic order, a distortion shifts atoms by up to 0.03 Å, which is averaged out in the structure that is given."]}, "run_times": {"this_property": ["Our DFT code, r²SCAN single point with band energies, 5 runs (20 atoms, 400 k-points, spin-polarised): from 44 s (bands at 40 k-points) to 2.1 min (bands at 320 k-points) on 16 vCPUs (AMD EPYC), summing to 6.8 min.", "BoltzTraP2, band interpolation and Boltzmann transport, 3 runs (20 atoms, 26 bands): from 5 s (40 irreducible k-points) to 6 s (77 irreducible k-points) on 4 vCPUs (AMD EPYC), summing to 16 s.", "Together these used 1.8 vCPU-hours."]}}